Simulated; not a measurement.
{"formula": "Na2PbF6", "space_group": "P4_2/mnm", "property": "orbital make-up of the electronic states", "method": {"name": "r²SCAN, with Löwdin's projections of the states", "program": "our DFT code", "known_error": "In our tests on 61 crystals, our DFT code and VASP agreed within 0.05 eV on a centre and 1 point on a share nine times in ten, but another choice of orbitals often changes a share by 10 to 60% of itself, and typically moves a centre by 0.1 eV, or by 0.3 for an early metal's d and 0.7 for a metal's p."}, "notes": ["Our DFT code projects the states on free atoms' orbitals, made orthogonal by Löwdin's method, and our own script averages over energy, so counts and shares are approximate.", "A shell's centre is the mean energy of the middle 80% of its filled states, over all its element's atoms, and its marks are the means around their 10% and 90% points. Its count includes its share of the bonds, so a formally empty shell has one too.", "What a shell has below the lowest energy that is counted, as in the 2s bands of N, O and F, is left out, so its count can be short.", "Energies are from the valence-band top, and states are counted down to −12 eV, or −17 for Pb 6s. A shell may have gaps between its marks, so its centre is a mean and needn't be a level. Weight in a distant band can pull a mark far out, and the centre too.", "The shares of the highest filled and the lowest empty state are means over any states that are degenerate with them. Those within 0.3 eV can differ, since a flatter band nearby can outweigh that state.", "The rest of the states lies in shells that aren't named, such as most elements' outer s, or in no orbital, as between the atoms. Most metals' empty p shells aren't projected on, so their neighbours' counts and shares take in part of that weight.", "These states are calculated without spin–orbit coupling, which would split Pb 6p.", "The remaining notes are on the crystal's structure and ground state.", "The gap of a halide in r²SCAN is typically 25 to 35% too narrow, by our tests."], "values": {"filled_shells": {"Pb 6s": {"electrons_per_atom": 0.8, "centre_eV": -5.49, "lower_mark_eV": -5.5, "upper_mark_eV": -5.4}, "Pb 6p": {"electrons_per_atom": 0.7, "centre_eV": -2.32, "lower_mark_eV": -2.6, "upper_mark_eV": -1.5}, "F 2p": {"electrons_per_atom": 5.6, "centre_eV": -0.88, "lower_mark_eV": -2.5, "upper_mark_eV": -0.2}}, "shares_within_0.3_eV_of_the_valence_band_top_percent": {"F 2p": 99, "the rest": 1}, "shares_within_0.3_eV_of_the_conduction_band_bottom_percent": {"Pb 6s": 38, "F 2p": 37, "the rest": 25}, "shares_of_the_highest_filled_state_percent": {"F 2p": 100}, "shares_of_the_lowest_empty_state_percent": {"Pb 6s": 35, "F 2p": 34, "the rest": 31}}, "structure": {"cell": {"a": 5.112, "c": 10.297}, "sites": [["Na", "4e", 0, 0, 0.3354], ["Pb", "2a", 0, 0, 0], ["F", "4f", 0.2876, 0.2876, 0], ["F", "8j", 0.3105, 0.3105, 0.3483]], "relaxed_in": "r²SCAN", "starting_structure": "a calculated one from the Alexandria database"}, "ground_state": {"method": "r²SCAN", "program": "our DFT code", "energy_above_hull_meV_per_atom": 0, "magnetic_order": "none"}, "run_times": {"this_property": ["Our DFT code, r²SCAN single point with density of states (18 atoms, 75 k-points, 726-point k-mesh for the density of states): 21 s on 16 vCPUs (Intel Xeon)."]}}